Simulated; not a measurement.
{"formula": "EuMgNi2Ge2", "space_group": "P-3m1", "property": "plasma frequency and Fermi velocity", "method": {"name": "r²SCAN", "program": "The DFT code and BoltzTraP2 26.3.1", "known_error": "In our tests on 28 metals, its plasma frequencies missed the measured ones by 13% in the median and were mostly too high, most of all in the magnets Fe and FeSn, at 1.7 and 2.6 times the measured."}, "notes": ["BoltzTraP2 interpolated the bands from 2017 irreducible k-points. The sums over the Fermi surface are at 300 K, without spin–orbit coupling, averaged over magnetic domains. The plasma frequency is Drude's, unscreened. All electrons are taken to have one mean free path λ, which isn't calculated. Correlations that make electrons heavier are left out.", "These are the figures of the magnetic order that is given, and can change much with that order.", "The remaining notes are on the crystal's structure and ground state.", "r²SCAN puts Eu's filled 4f levels too high, which narrows the gap of a compound of divalent Eu or closes it, and its volume can be 5% too small. It also binds trivalent Eu too weakly, by about 0.6 eV for each Eu atom beyond its usual error, in our test against measurement.", "r²SCAN can choose the wrong magnetic order in a metal."], "structure": {"cell": {"a": 4.148, "c": 7.008}, "sites": [["Eu", "1a", 0, 0, 0], ["Mg", "1b", 0, 0, 0.5], ["Ni", "2d", "1/3", "2/3", 0.362], ["Ge", "2d", "1/3", "2/3", 0.7122]], "relaxed_in": "r²SCAN", "starting_structure": "a guess, made by putting other elements into another crystal's structure, and relaxing or resizing it with learned potentials"}, "values": {"plasma_frequency_eV": 3.82, "rms_fermi_velocity_1e5_m_per_s": 4.08, "resistivity_times_mean_free_path_1e-16_ohm_m2": 14.5, "lowest_plasma_frequency_eV": 2.46, "highest_plasma_frequency_eV": 4.35, "resistivity_times_mean_free_path_along_best_axis_1e-16_ohm_m2": 11.3, "resistivity_times_mean_free_path_along_worst_axis_1e-16_ohm_m2": 33.1}, "ground_state": {"method": "r²SCAN", "program": "dft", "energy_above_hull_meV_per_atom": 5, "magnetic_order": "antiferromagnetic"}, "notes_on_the_results": {"notes": ["The plasma frequency is 4.35 eV in the ab plane and 2.46 along c, with a root mean square of 3.82. On their own k-mesh, these sums have 0.58 states per eV and atom at the Fermi level.", "The resistivity times λ is 11.3 × 10⁻¹⁶ Ω m² in the ab plane and 33.1 along c, with a harmonic mean of 14.5."]}, "run_times": {"this_property": ["r²SCAN single point with band energies, 11 runs (12 atoms, 576 k-points, spin-polarised): from 62 s (bands at 398 k-points) to 1.8 min (bands at 320 k-points) on 16 vCPUs (Intel Xeon), summing to 14 min.", "BoltzTraP2, band interpolation and Boltzmann transport, 4 runs (12 atoms, 26 bands): from 9 s (112 irreducible k-points) to 27 s (2,017 irreducible k-points) on 4 vCPUs (Intel Xeon), summing to 57 s.", "Together these used 3.9 vCPU-hours."]}}